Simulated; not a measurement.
{"formula": "AgCu2TaSe4", "space_group": "P-42m", "property": "point defect", "of": {"defect": "N on Se's site"}, "method": {"name": "DD-RSH-CAM supercell at one k-point, with the atoms held where r²SCAN+rVV10 left them after a search in PBEsol, and corrected for its size", "program": "VASP 6.6.1, with our DFT code for the band gap and the permittivities, and pydefect 0.10.1 for the correction", "known_error": "Four deep acceptors' levels were 0.4 to 1.2 eV deeper than measured."}, "notes": ["Charges from +3 to −1 were calculated, in a supercell of 48 atoms whose images lie 10.0 Å apart. There, at one mean-value k-point, away from Γ, VASP relaxed 14 defect structures with PBEsol, and then, with r²SCAN+rVV10, the best at each charge that the defect held. A relaxation stops, often at its first step in the second functional, once it is predicted to gain under 4 meV more in the first or 8 meV in the second, and that gain is counted. One that runs out of steps may have up to 50 meV left. The size correction (after Kumagai and Oba) uses a static permittivity of 6.1 to 6.7 by axis.", "Only the nearest neighbours are listed, so longer bonds may be left out.", "The remaining notes are on the crystal's structure and ground state.", "r²SCAN+rVV10 puts Cu's and Ag's filled d levels too high, so such a compound's gap is typically 0.6 to 1.1 eV too narrow, and can close."], "caution": "Some of these results are doubtful; see the notes after them.", "structure": {"cell": {"a": 5.651, "c": 6.056}, "sites": [["Ag", "1a", 0, 0, 0], ["Cu", "2f", 0.5, 0, 0.5], ["Ta", "1c", 0, 0, 0.5], ["Se", "4n", 0.2555, 0.2555, 0.2748]], "relaxed_in": "r²SCAN+rVV10", "starting_structure": "a calculated one, made by putting other elements into a structure from the Materials Project or the Crystallography Open Database and relaxing it with the learned potential PET-OMat"}, "values": {"host_band_gap_eV": 2.81, "stable_charges": [0, -1], "transition_levels": [{"charges": "0/-1", "above_valence_band_eV": 1.16, "below_conduction_band_eV": 1.65}]}, "ground_state": {"method": "r²SCAN+rVV10", "program": "our DFT code", "energy_above_hull_meV_per_atom": 0, "magnetic_order": "none"}, "notes_on_the_results": {"notes": ["VASP then ran DD-RSH-CAM on three of the defect's structures and on the perfect cell, with the atoms held. Those are the states that were stable in r²SCAN or might become so, and the hybrid hasn't tested any other charge. The valence-band top is the perfect cell's highest level, moved by r²SCAN's step from its k-point to the true top, and the gap of 2.8 eV is DD-RSH-CAM's by our DFT code. These values leave out spin–orbit coupling, which narrows the ground state's gap by 0.03 eV. DD-RSH-CAM's share of exact exchange falls from 100% at short range to 16% at long range, which is the inverse of the crystal's electronic permittivity, and is half way between at 0.4 Å. Where a band edge is made of d levels whose shell isn't full, DD-RSH-CAM's gap can be far too wide: by 1 to 3 eV in the monoxides from MnO to NiO (Liu et al., 2020, J. Phys.: Condens. Matter 32, 015502). In our tests it is 0.7 eV too wide in TiO₂, whose shell is empty, and in LiCoO₂, whose cobalt has no moment, it is 6.5 eV where HSE06 gives 4.2. In our tests DD-RSH-CAM gives Cu₂O its measured gap, but makes those of CuCl, CuBr and CuI 0.5 to 0.8 eV too wide.", "As the Fermi level rises through the gap, the defect's charge goes from 0 to −1. (0/−1) lies 1.16 eV above the valence-band top and 1.65 eV below the conduction-band bottom. No positive state was found to be stable in the gap (though the crossing (+1/0) lies only 0.33 eV inside the valence band).", "Counting from the valence-band top, the study from r²SCAN+rVV10's energies, in HSE06's gap of 2.3 eV, has (0/−1) at 0.79 eV. That puts (0/−1) 1.52 eV below HSE06's conduction-band bottom. Not all of that study's levels are settled.", "At a charge of −1, it has 1 Ta at 1.87 Å, 2 Cu at 2.01 Å and 1 Ag at 2.30 Å, where Se had 2 Cu at 2.42 Å, 1 Ta at 2.46 Å and 1 Ag at 2.63 Å, and lies 0.6 Å off the site. At a charge of 0, with one unpaired electron and 82% of the atoms' spin on one Cu, it has 1 Ta at 1.88 Å, 2 Cu at 1.98 Å and 1 Ag at 2.30 Å, where Se had 2 Cu at 2.42 Å, 1 Ta at 2.46 Å and 1 Ag at 2.63 Å, and lies 0.7 Å off the site.", "At a charge of 0, DD-RSH-CAM leaves a force of 1.7 eV/Å, net of any in the perfect cell, on an atom, so that state might gain up to some tenths of an eV by relaxing."]}, "run_times": {"this_property": ["Our DFT code, r²SCAN DFPT permittivity and Born charges with their ground state (8 atoms, 5×5×5 k-mesh, further k-points of its own for the field's response): 80 s on 4 vCPUs (Intel Xeon Platinum 8259CL).", "Our DFT code, RPA@r²SCAN dielectric matrix at one q-point with its ground state (8 atoms, 2 k-points, 807 empty bands, 150 eV screening cutoff): 18 s on 16 vCPUs (Intel Xeon).", "Our DFT code, DD-RSH-CAM single point (8 atoms, 54 k-points): 70 s on 16 vCPUs (Intel Xeon).", "Our DFT code, DD-RSH-CAM's screened stand-in single point with band energies (8 atoms, 54 k-points, bands at 8 k-points): 2.2 min on 16 vCPUs (Intel Xeon).", "Our DFT code, r²SCAN single point, 2 runs (8 atoms): 6 s (48 k-points) and 15 s (192 k-points) on 4 vCPUs (AMD EPYC).", "Our DFT code, r²SCAN single point with band energies, 2 runs (8 atoms, 48 k-points): 6 s (bands at 13 k-points) and 16 s (bands at 41 k-points) on 4 vCPUs (AMD EPYC).", "Our DFT code, HSE06 single point with band energies (8 atoms, 54 k-points, bands at 8 k-points): 92 s on 16 vCPUs (Intel Xeon).", "Our DFT code, r²SCAN single point with band energies (8 atoms, 5×5×5 k-mesh, bands at 4 k-points): 7 s on 4 vCPUs (AMD EPYC).", "Our DFT code, r²SCAN DFPT Γ-point phonons, permittivity and Born charges with their ground state (8 atoms, 5×5×5 k-mesh, further k-points of its own for the field's response): 52 s on 16 vCPUs (Intel Xeon).", "pydefect, finite-size charge corrections, 23 runs: 2 to 3 s each on 4 vCPUs, summing to 47 s.", "Its runs, timed or not, include those on the perfect crystal, and the semilocal search for the defect's structures."]}}